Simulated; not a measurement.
{"formula": "NaYGe2O6", "space_group": "C2/c", "property": "spin–orbit splittings at the band edges", "method": {"name": "r²SCAN with spin–orbit coupling", "program": "dft", "known_error": "In our tests on 11 semiconductors with no atom heavier than tellurium, r²SCAN's split-off energies were typically 5% under the measured ones (in Carrier and Wei, arXiv:cond-mat/0403409), while its gaps are usually too narrow, and its spin splittings have had only one test against measurement (Sakano et al., arXiv:1205.3005)."}, "notes": ["The bands, and so the gap, were made self-consistent with spin–orbit coupling, with no atom moved.", "The crystal has an inversion, which with time reversal keeps every level twofold, so no band's spins are split.", "Coordinates of k are in the reciprocal axes of the conventional cell.", "The remaining notes are on the crystal's structure and ground state.", "The gap in r²SCAN is typically 20 to 30% too narrow, by our tests."], "values": {"r²SCAN_gap_without_the_coupling_eV": 4.32, "r²SCAN_gap_with_the_coupling_eV": 4.32, "valence_top_at": "zone-boundary point k = (1, 0, 0)", "conduction_bottom_at": "Γ", "valence_spin_splitting_meV": 0, "valence_spin_splitting_coefficient_α_eV_Å": 0, "conduction_spin_splitting_meV": 0, "conduction_spin_splitting_coefficient_α_eV_Å": 0}, "structure": {"cell": {"a": 10.49, "b": 9.588, "c": 5.669, "beta": 107.2}, "sites": [["Na", "4e", 0, 0.1898, 0.25], ["Y", "4e", 0, 0.608, 0.25], ["Ge", "8f", 0.2086, 0.0871, 0.742], ["O", "8f", 0.1176, 0.4202, 0.1511], ["O", "8f", 0.1385, 0.2484, 0.6628], ["O", "8f", 0.1422, 0.0165, 0.972]], "relaxed_in": "r²SCAN", "starting_structure": "a calculated one from the Alexandria database"}, "ground_state": {"method": "r²SCAN", "program": "dft", "energy_above_hull_meV_per_atom": 12, "magnetic_order": "none"}, "notes_on_the_results": {"notes": ["Without the coupling, neither edge is a threefold level that lies clear of the other bands, so no split-off energy is given."]}, "run_times": {"this_property": ["r²SCAN+SOC single point with band energies (20 atoms, 36 k-points, with a search for the band edges over many further k-points): 17 s on 16 vCPUs (AMD EPYC)."]}}